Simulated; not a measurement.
{"formula": "ZnCl2", "space_group": "P4_2/nmc", "property": "lattice thermal conductivity", "of": {"temperature_K": 300}, "method": {"name": "the phonons' Boltzmann equation with three-phonon, four-phonon and isotope scattering, and wave-like tunnelling between branches, on forces from r²SCAN+rVV10", "program": "The DFT code, phono3py 4.13 and FourPhonon 1.3, with our own scripts for the force constants", "known_error": "In our test of r²SCAN+rVV10 near 300 K on 14 crystals of layers or chains, and none of molecules, it was typically a factor of 1.4 from the measured value, and mostly too high."}, "notes": ["The conductivity is a mean over directions, for the perfect lattice as it is at 0 K, whether or not that survives to this temperature.", "The force constants were fitted to the forces in 108 randomly displaced supercells, with Born charges found by perturbation theory with r²SCAN.", "Across weak bonds the value is the least sure: in three layered crystals, other random supercells moved it by 11 to 24%, and the ratio of the best direction to the worst by up to 37%.", "The strongest bonds set the cubic forces' share, which says little of a loosely held atom.", "The carriers' medians are weighted by the heat that each mode carries, and that of the free path needn't be the product of the other two. These medians follow whichever modes still carry the heat, so more scattering can raise them.", "The carriers' speed along a direction is only its part that way, and the figures that name no direction are of the mean.", "Branches are counted from the lowest at each wavevector.", "The phonons' mesh has 2,023 wavevectors, and a listed mode's share of the heat is that of all its equivalent wavevectors together. The modes nearest Γ also stand for the longer waves that the mesh misses, so their shares, and those of the lowest frequencies, depend on the mesh. The four-phonon rates are sampled at random, so the lifetime and share of a mode that is scattered mostly that way can be far off.", "Tunnelling between branches is in the conductivity, and is left out of the shares of the heat and of the medians.", "Wavevectors q are in the reciprocal axes of the conventional cell.", "The remaining notes are on the crystal's structure and ground state.", "The gap of a halide in r²SCAN+rVV10 is typically 25 to 35% too narrow, by our tests."], "structure": {"origin_choice": 2, "cell": {"a": 3.661, "c": 10.553}, "sites": [["Zn", "2a", 0.75, 0.25, 0.75], ["Cl", "4d", 0.25, 0.25, 0.1222]], "relaxed_in": "r²SCAN+rVV10", "starting_structure": "a calculated one from the Materials Project"}, "values": {"conductivity_W_per_m_K": 2.8, "conductivity_by_axis_W_per_m_K": {"a": 4.0, "b": 4.0, "c": 0.49}, "isotopically_pure_conductivity_W_per_m_K": 2.9, "conductivity_in_100_nm_grains_W_per_m_K": 2.4, "conductivity_by_axis_within_one_100_nm_grain_W_per_m_K": {"a": 3.4, "b": 3.4, "c": 0.37}, "frequency_below_which_heat_is_carried_in_100_nm_grains_cm-1": {"50%": 60, "90%": 106}, "percent_of_heat_by_the_lowest_three_branches_in_100_nm_grains": 50, "lattice_thermal_diffusivity_mm2_per_s": 1.7, "isochoric_heat_capacity_MJ_per_m3_K": 1.63, "heat_carriers": {"median_free_path_nm": 9.8, "median_speed_km_per_s": 2.1, "median_lifetime_ps": 4.0, "percent_of_heat_capacity_that_carries_half_the_heat": 5.9}, "heat_carriers_along_the_best_direction": {"median_speed_km_per_s": 1.9, "median_lifetime_ps": 3.9, "percent_of_heat_capacity_that_carries_half_the_heat": 3.2}, "heat_carriers_along_the_worst_direction": {"median_speed_km_per_s": 1.2, "median_lifetime_ps": 14, "percent_of_heat_capacity_that_carries_half_the_heat": 0.2}, "frequency_below_which_heat_is_carried_cm-1": {"50%": 56, "90%": 103}, "percent_of_heat_by_frequency_cm-1": {"0 to 40": 30, "40 to 60": 25, "60 to 80": 21, "80 to 100": 12, "100 to 120": 6, "over 120": 5}, "percent_of_heat_by_branch": {"1": 17, "2": 17, "3": 20, "4": 14, "5": 10, "6": 7, "7 to 18": 14}, "modes_that_carry_the_most_heat": [{"branch": 3, "at": "q = (1/17, 0, 0)", "equivalent_wavevectors": 4, "frequency_cm-1": 24, "speed_km_per_s": 4.3, "lifetime_ps": 38, "percent_of_heat": 2.9}, {"branch": 3, "at": "q = (1/17, 0, 1/7)", "equivalent_wavevectors": 8, "frequency_cm-1": 26, "speed_km_per_s": 4.0, "lifetime_ps": 20, "percent_of_heat": 2.1}, {"branch": 2, "at": "q = (2/17, 1/17, 1/7)", "equivalent_wavevectors": 16, "frequency_cm-1": 28, "speed_km_per_s": 3.3, "lifetime_ps": 12, "percent_of_heat": 1.4}, {"branch": 2, "at": "q = (2/17, 1/17, 0)", "equivalent_wavevectors": 8, "frequency_cm-1": 26, "speed_km_per_s": 3.7, "lifetime_ps": 17, "percent_of_heat": 1.2}, {"branch": 3, "at": "q = (1/17, 1/17, 0)", "equivalent_wavevectors": 4, "frequency_cm-1": 25, "speed_km_per_s": 3.3, "lifetime_ps": 28, "percent_of_heat": 1.1}, {"branch": 2, "at": "q = (1/17, 1/17, 1/7)", "equivalent_wavevectors": 8, "frequency_cm-1": 24, "speed_km_per_s": 2.8, "lifetime_ps": 21, "percent_of_heat": 1.0}, {"branch": 3, "at": "q = (1/17, 1/17, 1/7)", "equivalent_wavevectors": 8, "frequency_cm-1": 28, "speed_km_per_s": 3.1, "lifetime_ps": 16, "percent_of_heat": 0.9}, {"branch": 2, "at": "q = (1/17, 1/17, 0)", "equivalent_wavevectors": 4, "frequency_cm-1": 23, "speed_km_per_s": 2.9, "lifetime_ps": 28, "percent_of_heat": 0.8}], "heat_capacity_weighted_anharmonic_linewidth_percent_of_frequency": 2.5, "that_linewidth_without_four_phonon_scattering_percent": 1.4, "cubic_forces_at_classical_thermal_displacements_percent_of_harmonic": 24, "four_phonon_percent_of_heat_carrying_phonons_scattering": 31, "tunnelling_percent_of_conductivity": 4}, "ground_state": {"method": "r²SCAN+rVV10", "program": "dft", "energy_above_hull_meV_per_atom": 0, "magnetic_order": "none"}, "notes_on_the_results": {"notes": ["The conductivity would be 59% higher without four-phonon scattering, and 7% lower in the relaxation-time approximation.", "Our own correction for the longest sound waves, which phono3py's mesh samples poorly, gives 5% of the conductivity.", "The grains' walls are taken to scatter every phonon. The conductivity in grains includes 0.11 W/(m K) of tunnelling, which was calculated again with the walls' scattering added to the modes' widths. The values by axis within one grain include tunnelling.", "Tunnelling isn't calculated again for the mean values without four-phonon scattering and with one isotope of each element, but is held at 0.11 W/(m K).", "By the fitted force constants, the lowest optical mode at Γ is 39 cm⁻¹, moving the atoms mostly perpendicular to c, with 57% of its kinetic energy on Zn and 43% on Cl; and the lowest mode of the waves that double the cell, at Z, is 22 cm⁻¹, moving the atoms mostly perpendicular to c, with 55% of its kinetic energy on Zn and 45% on Cl. Under 40 cm⁻¹ the fit can be off by tens of cm⁻¹, and can hide a weak instability. A mode can be low because its atoms are heavy, so these shares needn't show which atom is held most loosely.", "A separate calculation of its harmonic spectrum, by frozen waves, found no imaginary mode at its own wavevectors."]}, "run_times": {"this_property": ["Drawing of randomly displaced supercells: 1 s on 4 vCPUs (AMD EPYC).", "r²SCAN+rVV10 single point, 110 runs: from 6 s (24 atoms, 8 k-points) to 34 s (30 atoms, 8 k-points) on 4 vCPUs, summing to 32 min.", "r²SCAN+rVV10 single point, 2 runs (30 atoms, 10 k-points): 9 s each on 16 vCPUs (Intel Xeon).", "r²SCAN DFPT permittivity and Born charges with their ground state (6 atoms, 100 k-points, further k-points of its own for the field's response): 30 s on 4 vCPUs (Intel Xeon).", "phono3py and FourPhonon, phonon Boltzmann transport with three-phonon scattering and randomly sampled four-phonon processes, after a fit of force constants to given forces (6 atoms, 2,023 three-phonon q-points): 4.0 min on 16 vCPUs (AMD EPYC).", "Together these used 3.3 vCPU-hours."]}}